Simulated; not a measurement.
{"formula": "LaGa(PO4)2", "space_group": "P-3", "property": "large polarons", "method": {"name": "r²SCAN, by Fröhlich's model and Feynman's solution of it, from the band masses, the Born charges and the vibrations at Γ", "program": "dft", "known_error": "In our tests on six simple semiconductors and halides, the electrons' coupling lay within 20% of the value that follows from measurements in five (listed by Devreese, arXiv:cond-mat/0004497) and was half of it in CuCl (whose measured phonon we took from memory), and holes, edges of d or f bands and compounds of Pb, Bi or Po weren't tested."}, "notes": ["Masses are in electron masses, at the polar phonons' energy from each band edge, and α is the Fröhlich coupling. The model leaves out short-range forces, which can trap a carrier whatever its α.", "Here k is in the reciprocal vectors of the cell that is given.", "The remaining notes are on the crystal's structure and ground state.", "The gap in r²SCAN is typically 20 to 30% too narrow, by our tests."], "values": {"electron_frohlich_coupling": 36.3, "electron_polaron_binding_meV": null, "electron_polaron_mass_m_e": null, "hole_frohlich_coupling": 6.8, "hole_polaron_binding_meV": null, "hole_polaron_mass_m_e": null, "mean_longitudinal_polar_phonon_meV": 47}, "structure": {"cell": {"a": 4.87, "c": 6.907}, "sites": [["La", "1a", 0, 0, 0], ["Ga", "1b", 0, 0, 0.5], ["P", "2d", "1/3", "2/3", 0.255], ["O", "2d", "1/3", "2/3", 0.0326], ["O", "6g", 0.0729, 0.3366, 0.3197]], "relaxed_in": "r²SCAN", "starting_structure": "a calculated one from the Alexandria database"}, "ground_state": {"method": "r²SCAN", "program": "dft", "energy_above_hull_meV_per_atom": 40, "magnetic_order": "none"}, "notes_on_the_results": {"notes": ["ε∞ is 3.20 and ε₀ is 17.3, and 1/ε∞ − 1/ε₀, as a mean over directions, is 0.252. The longitudinal polar modes that screen most lie between 13 and 144 meV. One mean stands for them only roughly.", "Electrons, at a point near k = (0.67, −0.33, 0.32): the conductivity mass is 60, and α uses ⟨√m⟩² = 62. Summed over the polar modes, α is 36.26, and with a mean phonon of 47 meV the length √(ħ/2mω) is 1.1 Å. The polaron is bound by 6720 meV, and its mass is 2500000. The polaron's binding and mass count as no value, since so strongly coupled a carrier may well trap itself and hop, which a large polaron's model doesn't describe.", "Holes, at A: the conductivity mass is 2.3, and α uses ⟨√m⟩² = 2.1, over 2 bands. Summed over the polar modes, α is 6.80, and with a mean phonon of 47 meV the length √(ħ/2mω) is 6.1 Å. The polaron is bound by 368 meV, and its mass is 35. The bands' mixing, which is left out, would make the polaron heavier. By direction and band, the masses run from about 0.97 to 5.2 or more, so one mass stands for them only roughly. The polaron's binding and mass count as no value, since so strongly coupled a carrier may well trap itself and hop, which a large polaron's model doesn't describe. Another valley at a point near k = (0.33, 0.33, 0.09), 0.13 eV further from the gap, is left out."]}, "run_times": {"this_property": ["r²SCAN DFPT Γ-point phonons, permittivity and Born charges with their ground state (12 atoms, 81 k-points, further k-points of its own for the field's response): 18 s on 16 vCPUs (Intel Xeon).", "r²SCAN single point with band energies (12 atoms, 81 k-points, bands at 134 k-points): 13 s on 16 vCPUs (Intel Xeon).", "r²SCAN single point with band energies, 5 runs (12 atoms, 81 k-points): from 5 s (bands at 7 k-points) to 14 s (bands at 77 k-points) on 4 vCPUs (Intel Xeon), summing to 37 s.", "Together these used 11 vCPU-minutes."]}}